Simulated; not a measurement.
{"formula": "CsK2Sb", "space_group": "Fm-3m", "property": "point defect", "of": {"defect": "Ba on K's site"}, "method": {"name": "HSE06 supercell at one k-point, with the atoms held where r²SCAN+rVV10 left them after a search in PBEsol, and corrected for its size", "program": "VASP 6.6.1, with our DFT code for the band gap and the permittivities, and pydefect 0.10.1 for the correction"}, "notes": ["Charges from +1 to −1 were calculated, in a supercell of 48 atoms whose images lie 12.1 Å apart. There, at one mean-value k-point, away from Γ, VASP relaxed twelve defect structures with PBEsol, and then, with r²SCAN+rVV10, the best at each charge that the defect held. A relaxation stops, often at its first step in the second functional, once it is predicted to gain under 4 meV more in the first or 8 meV in the second, and that gain is counted. One that runs out of steps may have up to 50 meV left. The size correction (after Kumagai and Oba) uses a static permittivity of 13.3.", "Only the nearest neighbours are listed, so longer bonds may be left out.", "A shallow level's depth isn't the hybrid's own, since the model takes its mass and permittivity from the study in r²SCAN.", "The remaining notes are on the crystal's structure and ground state.", "The gap in r²SCAN+rVV10 is typically 20 to 30% too narrow, by our tests.", "With spin–orbit coupling a gap in r²SCAN+rVV10 is usually too narrow, so it needn't be nearer the real one than the gap without."], "values": {"host_band_gap_eV": 1.77, "stable_charges": [1, 0], "transition_levels": [{"charges": "+1/0", "above_valence_band_eV": 1.76, "below_conduction_band_eV": 0.01, "kind": "shallow donor"}]}, "structure": {"cell": {"a": 8.547}, "sites": [["Cs", "4a", 0, 0, 0], ["K", "8c", 0.25, 0.25, 0.25], ["Sb", "4b", 0.5, 0.5, 0.5]], "relaxed_in": "r²SCAN+rVV10", "starting_structure": "a calculated one from the Materials Project"}, "ground_state": {"method": "r²SCAN+rVV10", "program": "our DFT code", "energy_above_hull_meV_per_atom": 0, "magnetic_order": "none"}, "notes_on_the_results": {"notes": ["VASP then ran HSE06 on three of the defect's structures and on the perfect cell, with the atoms held. Those are the states that were stable in r²SCAN or might become so, and the hybrid hasn't tested any other charge. The valence-band top is the perfect cell's highest level, moved by r²SCAN's step from its k-point to the true top, and the gap of 1.8 eV is HSE06's by our DFT code. These values leave out spin–orbit coupling, which narrows the ground state's gap by 0.15 eV.", "As the Fermi level rises through the gap, the defect's charge goes from +1 to 0. (+1/0) is shallow: no deeper state of its electron was found, and a hydrogen-like model with a calculated band mass of 0.19 free-electron masses binds it by roughly 0.015 eV. No negative state was found to be stable in the gap (though the crossing (+1/−1) lies only 0.36 eV inside the conduction band).", "Counting from the valence-band top, the study from r²SCAN+rVV10's energies, in the same gap, has (+1/0) shallow, about 0.015 eV from the conduction-band bottom by a hydrogen-like model.", "At a charge of +1, it has 4 Sb at 3.56 Å, 4 Cs at 3.82 to 3.85 Å and 6 K at 4.31 Å, where K had 4 Cs at 3.70 Å, 4 Sb at 3.70 Å and 6 K at 4.27 Å."], "on_the_method": {"known_error": "Twenty donors' levels were 0.13 eV from measured ones on average, but the eight deeper than 0.1 eV were 0.3 off and the worst 1.2."}}, "run_times": {"this_property": ["Our DFT code, r²SCAN single point, 2 runs (4 atoms): 3 s (4×4×4 k-mesh) and 3 s (6×6×6 k-mesh) on 4 vCPUs (AMD EPYC).", "Our DFT code, r²SCAN single point with band energies, 2 runs (4 atoms, 4×4×4 k-mesh): 3 s (bands at 11 k-points) and 4 s (bands at 32 k-points) on 4 vCPUs (AMD EPYC).", "Our DFT code, HSE06 single point with band energies (4 atoms, 4×4×4 k-mesh, bands at 1 k-point): 14 s on 16 vCPUs (AMD EPYC).", "Our DFT code, r²SCAN single point with band energies (4 atoms, 5×5×5 k-mesh, bands at 4 k-points): 5 s on 4 vCPUs (AMD EPYC).", "Our DFT code, r²SCAN DFPT Γ-point phonons, permittivity and Born charges with their ground state (4 atoms, 5×5×5 k-mesh, further k-points of its own for the field's response): 35 s on 4 vCPUs (AMD EPYC).", "pydefect, finite-size charge corrections, 13 runs: 2 to 3 s each on 4 vCPUs, summing to 27 s.", "Its runs, timed or not, include those on the perfect crystal, and the semilocal search for the defect's structures."]}}